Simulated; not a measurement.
{"formula": "CaCuSi4O10", "space_group": "P4/ncc", "property": "vacancy", "of": {"defect": "Si vacancy", "charge": 0}, "method": {"name": "r²SCAN supercell, relaxed in a fixed cell", "program": "dft", "known_error": "In 25 pure metals the vacancy's energy was 0.3 eV from the measured one on average and up to 1.1 eV off, and five vacancies other than O's in compounds with a gap were 0.2 to 1.1 eV too low; no alloy or metallic compound was checked, and of magnetic compounds only two oxides, whose O vacancies were 0.3 and 0.9 eV too high."}, "notes": ["It is in a ferromagnetic supercell of 128 atoms that repeats every 10.3 Å.", "In the compound the chemical potential of Si is at most its element's, and wherever it is lower, the vacancy costs less by as much.", "Only the neutral defect was calculated, though in a crystal with a gap a charged one may cost less.", "The remaining notes are on the crystal's structure and ground state.", "r²SCAN can choose the wrong magnetic order, or give one to a crystal that really has none."], "caution": "Some of these results are doubtful; see the notes after them.", "structure": {"origin_choice": 2, "cell": {"a": 7.306, "c": 15.155}, "sites": [["Ca", "4b", 0.75, 0.25, 0], ["Cu", "4c", 0.25, 0.25, 0.082], ["Si", "16g", 0.0022, 0.0731, 0.3531], ["O", "8f", 0.5391, 0.4609, 0.25], ["O", "16g", 0.003, 0.7072, 0.6258], ["O", "16g", 0.0068, 0.1486, 0.0816]], "relaxed_in": "r²SCAN", "starting_structure": "a measured one from the Crystallography Open Database"}, "values": {"formation_energy_with_its_atom_put_in_its_element_eV": 13.14, "the_same_with_no_atom_moved_eV": 15.97, "element_as": "Si (space group Fd-3m)", "change_of_net_moment_muB": 0.0}, "ground_state": {"method": "r²SCAN", "program": "dft", "energy_above_hull_meV_per_atom": 12, "magnetic_order": "ferromagnetic", "kind_of_order_is_decided_in_this_method": false}, "notes_on_the_results": {"notes": ["Those differ slightly, which adds to the error of any difference between the runs, and can by itself fail a check.", "Relaxing moves the nearest atoms: 4 O by between 0.54 Å inwards and 0.46 Å outwards. That counts only the distance from the site, and the whole move is up to 2.59 Å. The distances that shorten by 0.4 Å or more, to under 3.6 Å, are 1 Cu–O from 3.65 to 1.95 Å, 1 O–O from 2.68 to 1.44 Å, 1 O–O from 2.52 to 1.46 Å, 1 Cu–Si from 4.67 to 3.45 Å, 1 O–Si from 4.15 to 2.54 Å, 1 O–Si from 4.32 to 2.60 Å and 15 more, which may include new bonds. Further out, 1 Cu and 1 O move by 0.8 Å.", "The crystal's gap in r²SCAN is 2.15 eV, and the vacancy leaves 2.0 empty states in it, about 1.8 eV above the valence band. Further empty levels lie down to about 0.1 eV under the conduction band.", "A learned potential (PET-OMat) gave DFT its first guess, and found no other low minimum by pushing the atoms around this vacancy. Ten further starting structures for DFT had a new bond or two between the vacancy's anions, or one anion moved into the empty site. One of the second kind gave the lowest form. Also relaxed: the same site from its first guess, 0.14 eV higher (its largest move is O's 1.48 Å and its shortest new contact is O–O at 1.35 Å); the same site from a starting structure with an anion in the empty site, 0.62 eV higher (its largest move is O's 2.13 Å and its shortest new contact is O–O at 1.37 Å); the same site from a starting structure with bonded anions, 0.64 eV higher (its largest move is O's 1.94 Å and its shortest new contact is O–O at 1.36 Å); the same site from a starting structure with bonded anions, 0.96 eV higher; the same site from a starting structure with an anion in the empty site, 1.21 eV higher; the same site from the undistorted crystal, 1.32 eV higher; the same site from a starting structure with bonded anions, 1.40 eV higher; the same site from a starting structure with bonded anions, 1.74 eV higher; the same site from a starting structure with an anion in the empty site, 1.86 eV higher; the same site from a starting structure with bonded anions, 2.25 eV higher.", "The remaining notes are on the crystal's structure and ground state.", "The magnetic order is undecided, since the lowest states are too close to rank with confidence.", "Without a U, the gap in r²SCAN of a compound with moments on an open d shell can be several times too narrow."]}, "run_times": {"this_property": ["The learned potential PET-OMat, relaxations of a supercell with a vacancy (127 atoms, 1 defect position): 7.5 min on 16 vCPUs (Intel Xeon).", "r²SCAN relaxation in a fixed cell, 12 runs (4 k-points, spin-polarised): from 2.0 min (127 atoms, 11 steps) to 16 min (127 atoms, 30 steps) on 16 vCPUs, summing to 82 min.", "r²SCAN single point, 10 runs (spin-polarised): from 33 s (64 atoms, 36 k-points) to 8.1 min (127 atoms, 4 k-points) on 16 vCPUs, summing to 28 min.", "r²SCAN single point (64 atoms, 8 k-points, spin-polarised): 73 s on 4 vCPUs (Intel Xeon).", "r²SCAN relaxation in a fixed cell (127 atoms, 4 k-points, spin-polarised, 25 steps): 64 min on 16 vCPUs (Intel Xeon).", "Together these used 49 vCPU-hours.", "Its runs, timed or not, include those on the perfect crystal, but not any shared ones behind its element's energy."]}}